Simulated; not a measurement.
{"formula": "CaAl4O7", "space_group": "C2/c", "property": "refractive index and optical absorption", "method": {"name": "r²SCAN by independent particles, moved to HSE06's gap, without excitons, local fields, phonons or spin–orbit coupling", "program": "dft", "known_error": "In our tests on 54 crystals with direct gaps over 1.2 eV, it missed the refractive index measured below the gap by 3% on average, while Abbe numbers were about a quarter too high, and absorption near the edge was often only half the measured."}, "notes": ["The remaining notes are on the crystal's structure and ground state.", "The gap in r²SCAN is typically 20 to 30% too narrow, by our tests."], "structure": {"cell": {"a": 12.856, "b": 8.875, "c": 5.449, "beta": 106.51}, "sites": [["Ca", "4e", 0, 0.1937, 0.25], ["Al", "8f", 0.1204, 0.4405, 0.7443], ["Al", "8f", 0.1632, 0.0861, 0.8038], ["O", "4e", 0, 0.468, 0.25], ["O", "8f", 0.1153, 0.0533, 0.0689], ["O", "8f", 0.1185, 0.2549, 0.6488], ["O", "8f", 0.1929, 0.4435, 0.0809]], "relaxed_in": "r²SCAN", "starting_structure": "a measured one from the Crystallography Open Database"}, "values": {"refractive_index_at_long_wavelengths": 1.6, "electronic_permittivity": 2.57, "refractive_index_at_589_nm": 1.62, "refractive_index_at_589_nm_by_polarisation": {"at 17° from a": 1.61, "along b": 1.61, "at 33° from c": 1.63}, "birefringence_at_long_wavelengths": 0.021, "birefringence_at_589_nm": 0.022, "abbe_number": 65, "onset_of_direct_absorption_at_1_per_μm_eV": 6.18, "onset_above_band_gap_eV": 0.35, "onset_of_direct_absorption_at_10_per_μm_eV": 7.59, "direct_absorption_at_589_nm_per_μm": 0, "efficiency_of_an_ideal_solar_cell_0.5_μm_thick_by_direct_absorption_percent": 0.0}, "measured": ["Measured: refractive index 1.64 (single crystal, approximate, 0.4% Nd).", "Measured: size of the birefringence 0.035 (monoclinic, single crystal, at 589 nm)."], "ground_state": {"method": "r²SCAN", "program": "dft", "energy_above_hull_meV_per_atom": 2, "magnetic_order": "none"}, "notes_on_the_results": {"notes": ["Every transition is moved up by 1.05 eV, which makes the least direct gap 5.83 eV, as in HSE06. That is also its band gap.", "The transition across r²SCAN's least direct gap, at Γ, is weak: its Kane energy 2|p|²/m is 0.86 eV, as a mean over polarisations. The first transition at that point whose mean Kane energy is 1 eV or more lies 1.27 eV higher.", "Direct absorption that is under 1 per μm, but can still matter in a thick piece, begins at the least direct gap of 5.83 eV.", "Some polarisation reaches 1 per μm at 5.86 eV, and at 6.99 eV all of them do, a spread of 1.13 eV.", "Up to 13 eV, the mean ε₂, smoothed, has a peak of 3.1 at 9.9 eV.", "The onsets share the error of HSE06's gap. In our tests on crystals other than halides to which it gave 4 to 6 eV, HSE06 missed 14 measured band gaps by 0.4 eV on average, nearly always too narrow, and 28 edges of absorption by as much, either way."]}, "run_times": {"this_property": ["HSE06 single point (24 atoms, 30 k-points): 60 s on 16 vCPUs (AMD EPYC).", "r²SCAN single point with independent-particle optics, 2 runs (24 atoms, 60 k-points): 10 s (1 k-point for the optics, 54 empty bands) and 4.7 min (77 empty bands) on 4 vCPUs (AMD EPYC).", "Together these used 35 vCPU-minutes."]}}